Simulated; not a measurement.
{"formula": "TiPd", "space_group": "Pmma", "property": "relaxed structure and ground state", "method": {"name": "revPBE", "program": "dft", "in_general": "The crystal is relaxed with density functional theory in a plane-wave PAW code, using revPBE, a GGA functional, with spin. DFT starts from a learned potential's guess (PET-MAD or PET-OMat) where that lies near the starting structure, and from the starting structure too where the guess goes far. A few collinear magnetic orders are tried wherever a moment survives, and the relaxation keeps the starting symmetry unless such an order lowers it. All this is at 0 K, for perfectly ordered crystals, without zero-point energy, spin–orbit coupling, a Hubbard U or long-range dispersion forces."}, "values": {"volume_Å3_per_atom": 16.03, "density_g_per_cm3": 7.99, "formation_energy_eV_per_atom": -0.529, "band_gap_eV": 0.0, "magnetic_order": "none"}, "structure": {"cell": {"a": 4.619, "b": 2.818, "c": 4.927}, "sites": [["Ti", "2e", 0.25, 0, 0.2037], ["Pd", "2f", 0.25, 0.5, 0.6886]], "relaxed_in": "revPBE", "starting_structure": "a calculated one from the Materials Project", "before_relaxation": {"space_group": "Pmma", "cell": {"a": 4.57, "b": 2.775, "c": 4.876}, "sites": [["Ti", "2e", 0.25, 0, 0.2025], ["Pd", "2f", 0.25, 0.5, 0.6866]]}}, "notes_on_the_results": {"notes": ["Relaxed TiPd: space group Pmma, 4 atoms in the primitive cell, 16.03 Å³ per atom, 7.99 g/cm³", "Neighbours: Ti has 8 Pd (4 at 2.76, 2 at 2.77 and 2 at 2.90 Å) and 4 Ti (2 at 2.82 and 2 at 3.06 Å) [anticuboctahedron]. Pd has 8 Ti (4 at 2.76, 2 at 2.77 and 2 at 2.90 Å) and 4 Pd (2 at 2.82 and 2 at 2.96 Å) [anticuboctahedron].", "Formation energy: −0.529 eV per atom, from hcp Ti (space group P6_3/mmc) and fcc Pd (space group Fm-3m, ferromagnetic in revPBE, unlike the real metal).", "Magnetism: no moments. No lower state came from starting with parallel or opposed spins.", "Band gap (revPBE): none, so it is a metal. The density of states at the Fermi level, averaged over about 0.1 eV, is 1.18 per eV per atom."]}, "run_times": {"this_calculation": ["revPBE single point, 16 runs: from 4 s (4 atoms, 504 k-points, light settings) to 23 s (8 atoms, 252 k-points, spin-polarised, light settings) on 4 vCPUs, summing to 2.6 min.", "revPBE relaxation (4 atoms, 600 k-points, 6 steps): 11 s on 4 vCPUs (Intel Xeon).", "revPBE relaxation (4 atoms, 3,300 k-points, 5 steps): 20 s on 16 vCPUs (AMD EPYC).", "revPBE single point with band energies (4 atoms, 672 k-points, bands at 525 k-points): 22 s on 4 vCPUs (Intel Xeon).", "Together these used 18 vCPU-minutes."]}}